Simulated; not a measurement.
{"formula": "C6H6ClO2PSn", "space_group": "P-1", "property": "Bader charges", "method": {"name": "r²SCAN+rVV10, with Bader's analysis of the density", "program": "our DFT code", "known_error": "In our tests on over 100 crystals, our DFT code's and VASP's mean charges of an element differed by 0.01 e in the median, and by about 0.3 e at most, in perchlorates, where our DFT code's match a calculation with all the electrons."}, "notes": ["Sites are numbered by element in the order of the structure's list, and are given only where an element's atoms differ by 0.05 e or more.", "A Bader charge is not an oxidation state: in a salt it's usually smaller, and in an alloy it also counts how the atoms share the space.", "Our own script averages the atoms' charges, and gives any maximum of the density on a bond between two like atoms of a non-metal or metalloid to those atoms.", "The values leave out spin–orbit coupling.", "The remaining notes are on the crystal's structure and ground state.", "The gap in r²SCAN+rVV10 is typically 20 to 30% too narrow, by our tests."], "structure": {"cell": {"a": 5.451, "b": 8.597, "c": 9.201, "alpha": 102.98, "beta": 95.19, "gamma": 99.39}, "sites": [["Sn", "2i", 0.2194, 0.3175, 0.078], ["H", "2i", 0.1009, 0.6379, 0.5839], ["H", "2i", 0.0899, -0.0146, 0.3751], ["H", "2i", 0.2019, 0.237, 0.5821], ["H", "2i", 0.2085, 0.8927, 0.7873], ["H", "2i", 0.3285, 0.7182, 0.1994], ["H", "2i", 0.398, 0.5753, 0.3992], ["C", "2i", 0.2683, 0.0671, 0.3855], ["C", "2i", 0.2767, 0.7211, 0.5916], ["C", "2i", 0.3356, 0.8632, 0.7056], ["C", "2i", 0.3296, 0.208, 0.5006], ["C", "2i", 0.4361, 0.0311, 0.2823], ["C", "2i", 0.4434, 0.686, 0.4884], ["P", "2i", 0.3542, 0.851, 0.1326], ["O", "2i", 0.0989, 0.8519, 0.0512], ["O", "2i", 0.4289, 0.1552, 0.9597], ["Cl", "2i", 0.2219, 0.4619, 0.8646]], "relaxed_in": "r²SCAN+rVV10", "starting_structure": "a measured one from the Crystallography Open Database"}, "values": {"mean_charges_e": {"Sn": 1.43, "H": -0.04, "C": -0.15, "P": 3.46, "O": -1.51, "Cl": -0.7}, "charges_of_unlike_sites_e": {"H1": 0.05, "H2": 0.06, "H3": 0.07, "H4": 0.09, "H5": -0.57, "H6": 0.06, "C1": -0.04, "C2": -0.03, "C3": -0.03, "C4": -0.04, "C5": -0.72, "C6": -0.05}, "mean_basin_volumes_Å3": {"Sn": 25.4, "H": 7.2, "C": 11.4, "P": 4.4, "O": 16.2, "Cl": 31.2}}, "ground_state": {"method": "r²SCAN+rVV10", "program": "our DFT code", "energy_above_hull_meV_per_atom": 126, "magnetic_order": "none"}, "notes_on_the_results": {"notes": ["The remaining notes are on the crystal's structure and ground state.", "Its volume ends 5% smaller than in the measured structure from which it began. The calculation leaves out thermal and zero-point expansion."]}, "run_times": {"this_property": ["Our DFT code, r²SCAN+rVV10 single point with Bader charges (34 atoms, 96 k-points): 26 s on 16 vCPUs (AMD EPYC)."]}}